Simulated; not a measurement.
{"formula": "Ta4Rh5In", "space_group": "P4/mmm", "property": "optical response and colour of a metal", "method": {"name": "r²SCAN", "program": "dft", "known_error": "In our tests on 21 metals, its reflectance near 633 nm missed the measured one by 4 percentage points in the median, but by 19 to 28 in copper, TiN and AuAl₂, and in an earlier test by 38 in VN."}, "notes": ["The spectrum is that of independent particles, without local fields or spin–orbit coupling. The free electrons' damping isn't calculated, but taken as 0.1 eV. The transitions between bands are smeared by 0.1 eV, and their lifetimes, which would smooth peaks and dips, are left out.", "A reflectance is a flat surface's at normal incidence, and the colour is that of its mirror reflection in daylight. They and ε are means over polarisations. The film is free-standing and has that mean ε, and the sunlight is AM1.5G. The sphere is far smaller than the wavelength, and a value for a range is a mean over photon energy. The dip is the lowest clear local minimum from 390 to 750 nm, and its place is only rough.", "The lowest plasmon is taken as the first energy at which ε₁ rises through zero with an ε₂ under 2, or under 5 if that zero is sharp. The strongest peak of energy loss can lie far higher. Over 8 eV ε₁ often grazes zero, so the plasmon can be many eV wide, and another zero could have counted. Its energy hasn't been tested against measurement."], "values": {"unscreened_plasma_energy_of_free_electrons_eV": 5.92, "least_unscreened_plasma_energy_over_polarisations_eV": 5.41, "polarisation_of_plasmon_and_onset": "across c", "lowest_plasmon_eV": 14.23, "interband_onset_eV": null, "reflectance_percent": {"450 nm": 54, "550 nm": 57, "633 nm": 56, "650 nm": 56}, "permittivity_at_633_nm": {"ε1": 3.9, "ε2": 28}, "dip_in_reflectance": {"wavelength_nm": 720, "reflectance_percent": 52}, "interband_ε2": {"0.5 eV": 51, "0.75 eV": 24, "1 eV": 27, "1.25 eV": 23, "1.5 eV": 20, "2 eV": 27, "3 eV": 17, "5 eV": 12}, "colour_CIELAB": {"L*": 80, "a*": -3, "b*": 2, "C*": 4}, "sunlight_absorbed_by_an_opaque_piece_percent": 38, "daylight_through_a_10_nm_film_percent": 17, "width_of_hyperbolic_range_eV": 0.0, "absorption_of_a_small_sphere_in_water_um2_per_um3": {"400 to 700 nm": 12, "700 to 1350 nm": 5.6}, "mean_interband_ε2_from_800_to_2500_nm": 26}, "structure": {"cell": {"a": 2.893, "c": 18.871}, "sites": [["Ta", "2g", 0, 0, 0.1001], ["Ta", "2g", 0, 0, 0.3005], ["Rh", "1c", 0.5, 0.5, 0], ["Rh", "2h", 0.5, 0.5, 0.2003], ["Rh", "2h", 0.5, 0.5, 0.3969], ["In", "1b", 0, 0, 0.5]], "relaxed_in": "r²SCAN", "starting_structure": "a calculated one from the Alexandria database"}, "ground_state": {"method": "r²SCAN", "program": "dft", "energy_above_hull_meV_per_atom": 30, "magnetic_order": "none"}, "notes_on_the_results": {"notes": ["The free electrons' plasma energy is 5.92 eV (6.2 across c and 5.4 along c). The plasmon is given for light polarised across c, where the crystal conducts best. That polarisation's ε₁ first rises through zero at 1.45 eV, but with an ε₂ of 24 that is too damped to count as a plasmon. The lowest zero that is sharp, or has little loss, is the plasmon at 14.23 eV.", "Up to 8 eV, the mean ε₂ of the transitions between bands has a local peak of 27 at 2.0 eV. For light polarised across c, the ε₂ of the transitions between bands is already over 1 at 0.3 eV, the lowest energy that is looked at, so no onset is given. A clear window, in which it stays under 1 just above the plasmon, is looked for only where the plasmon lies under 5 eV.", "At 633 nm, depending on the polarisation, it reflects 59% across c and 51% along c, a contrast of 8 points.", "The absorption of a small sphere of it in water has no strong, clear peak between 0.5 and 5 eV, but rises to 46 μm² per μm³ by 5 eV. The sphere's plasmon needs ε₁ near −3.5 and a small ε₂.", "From 2.80 eV to 4.67 eV, ε₁ is negative for one polarisation and positive for another, and that is the widest of several such stretches. But to count as hyperbolic it has to be larger in size than ε₂ in both, and no such range is 0.05 eV wide. Within that stretch it comes nearest at 3.76 eV, where ε is −3.1 + 14i across c and 4.9 + 14i along c."]}, "run_times": {"this_property": ["r²SCAN single point with independent-particle optics (10 atoms, 484 k-points, 242-point k-mesh for the optics, 172 bands, k·p interpolation between the k-points): 2.6 min on 4 vCPUs (AMD EPYC)."]}}